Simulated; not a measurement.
{"formula": "Ti2Mn2Fe2GeSi", "space_group": "P-4m2", "property": "electric field gradients and quadrupole couplings", "method": {"name": "r²SCAN", "program": "dft", "known_error": "In our tests on 74 crystals, none a known magnet or with a U, 83 quadrupole couplings lay typically 10% from the measured ones, but small ones can be far off, and in four salts with nearly degenerate d orbitals Fe's Mössbauer splittings were mostly 1.6 to 3 times too large."}, "notes": ["The gradients are for atoms at rest. Vzz is the tensor's principal value of largest size. A coupling is the size of eQVzz/h, for the isotope's tabulated quadrupole moment Q (Stone, IAEA, INDC(NDS)-0833, 2021). A site's number counts its element's sites in the structure's order.", "The gradients are those of the magnetic state, whose order, uneven filling of the orbitals or slight distortion can give a site a gradient or an asymmetry that the structure's symmetry forbids. Where it makes a site's atoms differ, the largest is given. An NQR line leaves out the hyperfine field of that order, which would split it.", "The remaining notes are on the crystal's structure and ground state.", "r²SCAN puts the magnetic metals Cr, Fe and Co too low in energy beside many of their compounds, so one that has been made can seem unstable, most of all where that element is among its competing phases.", "r²SCAN can give a metal moments that are too large, or that the real one lacks, and can choose the wrong order."], "caution": "Some of these results are doubtful; see the notes after them.", "structure": {"cell": {"a": 4.21, "c": 5.991}, "sites": [["Ti", "1a", 0, 0, 0], ["Ti", "1c", 0.5, 0.5, 0.5], ["Mn", "2g", 0, 0.5, 0.257], ["Fe", "2g", 0, 0.5, 0.7432], ["Ge", "1b", 0.5, 0.5, 0], ["Si", "1d", 0, 0, 0.5]], "relaxed_in": "r²SCAN", "starting_structure": "a calculated one from the Open Quantum Materials Database"}, "values": {"sites": {"Ti1": {"Vzz_1e21_V_per_m2": -1.03, "asymmetry": 0.0, "isotope": "49Ti", "quadrupole_coupling_size_MHz": 6.12, "highest_NQR_line_MHz": 1.31}, "Ti2": {"Vzz_1e21_V_per_m2": 1.03, "asymmetry": 0.0, "isotope": "49Ti", "quadrupole_coupling_size_MHz": 6.14, "highest_NQR_line_MHz": 1.32}, "Mn": {"Vzz_1e21_V_per_m2": -0.7, "asymmetry": 0.89, "Vzz_axis": "at right angles to c", "isotope": "55Mn", "quadrupole_coupling_size_MHz": 5.59, "highest_NQR_line_MHz": 1.51}, "Fe": {"Vzz_1e21_V_per_m2": -0.46, "asymmetry": 0.55}, "Ge": {"Vzz_1e21_V_per_m2": 0.2, "asymmetry": 0.0, "isotope": "73Ge", "quadrupole_coupling_size_MHz": 0.956, "highest_NQR_line_MHz": 0.159}, "Si": {"Vzz_1e21_V_per_m2": 0.15, "asymmetry": 0.0}}}, "ground_state": {"method": "r²SCAN", "program": "dft", "energy_above_hull_meV_per_atom": 177, "magnetic_order": "ferrimagnetic", "kind_of_order_is_decided_in_this_method": false}, "notes_on_the_results": {"notes": ["By Löwdin's projections, Mn's d orbitals hold 5.76 electrons, and dxy + dx²−y² − (dxz + dyz)/2 − dz² is 0.00, with z along the axis of Vzz. These counts move charge from anions to cations, so they compare only between sites with like neighbours, and to about 0.03 electron. A positive imbalance makes Vzz more positive, but uneven p orbitals, which aren't counted, often outweigh it.", "At Ti1, Ti2, Fe, Ge and Si, a coarser mesh of k-points may change the gradient by up to a quarter, or by 0.04 × 10²¹ V/m² where it is small.", "Where the asymmetry is near 1, Vzz's sign and axis say little.", "The remaining notes are on the crystal's structure and ground state.", "The magnetic order is undecided, since the lowest states are too close to rank with confidence."]}, "run_times": {"this_property": ["r²SCAN single point with electric field gradients, 2 runs (8 atoms, spin-polarised): 59 s (1,694 k-points) and 1.7 min (3,600 k-points) on 16 vCPUs (AMD EPYC).", "r²SCAN single point (8 atoms, 810 k-points, spin-polarised): 2.0 min on 4 vCPUs (AMD EPYC).", "Together these used 51 vCPU-minutes."]}}